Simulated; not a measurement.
{"formula": "Ru2TiSn", "space_group": "Fm-3m", "property": "point defect", "of": {"defect": "N on Sn's site"}, "method": {"name": "HSE06 supercell at one k-point, with the atoms held where r²SCAN left them after a search in PBEsol, and corrected for its size", "program": "VASP 6.6.1, with our DFT code for the band gap and the permittivities, and pydefect 0.10.1 for the correction"}, "notes": ["Charges from +1 to −3 were calculated, in a supercell of 52 atoms whose images lie 9.9 Å apart. There, at one mean-value k-point, away from Γ, VASP relaxed 18 defect structures with PBEsol, and then, with r²SCAN, the best at each charge that the defect held. A relaxation stops, often at its first step in the second functional, once it is predicted to gain under 4 meV more in the first or 8 meV in the second, and that gain is counted. One that runs out of steps may have up to 50 meV left. The size correction (after Kumagai and Oba) uses a static permittivity of 58, from our DFT code's perturbation theory with r²SCAN. That functional gives this crystal a direct gap of only 0.23 eV, so the permittivity is a rough one, from a coarse k-mesh that avoids the points of high symmetry.", "This method can miss carriers that trap themselves on low-spin Co in its oxides, so it may miss one on Ru here, and a shallow level may in truth be deep.", "Only the nearest neighbours are listed, so longer bonds may be left out.", "The remaining notes are on the crystal's structure and ground state.", "In an intermetallic compound, boride, carbide or silicide of a transition metal, the gap in r²SCAN can be too wide as well as too narrow."], "caution": "Some of these results are doubtful; see the notes after them.", "values": {"host_band_gap_eV": 0.67, "stable_charges": null, "transition_levels": [{"charges": "0/-1", "above_valence_band_eV": null, "below_conduction_band_eV": null}]}, "structure": {"cell": {"a": 6.252}, "sites": [["Ru", "8c", 0.25, 0.25, 0.25], ["Ti", "4a", 0, 0, 0], ["Sn", "4b", 0.5, 0.5, 0.5]], "relaxed_in": "r²SCAN", "starting_structure": "a calculated one from the Materials Cloud three-dimensional crystals database, as copied in the data set Massive Atomic Diversity"}, "ground_state": {"method": "r²SCAN", "program": "our DFT code", "energy_above_hull_meV_per_atom": 0, "magnetic_order": "none"}, "notes_on_the_results": {"notes": ["VASP then ran HSE06 on two of the defect's structures and on the perfect cell, with the atoms held. Those are the states that were stable in r²SCAN or might become so, and the hybrid hasn't tested any other charge. The valence-band top is the perfect cell's highest level, moved by r²SCAN's step from its k-point to the true top, and the gap of 0.7 eV is HSE06's by our DFT code. These values leave out spin–orbit coupling, which hardly changes the ground state's gap.", "As the Fermi level rises through the gap, the defect's charge seems to go from 0 to −1. (0/−1) isn't settled, and came out shallow: no deeper state of its hole was found, and a hydrogen-like model with a calculated band mass of 0.27 free-electron masses binds it by under 0.01 eV. No positive state was found to be stable in the gap.", "Counting from the valence-band top, the study from r²SCAN's energies, in the same gap, has (0/−1) shallow, under 0.01 eV from the valence-band top by a hydrogen-like model. Not all of that study's levels are settled.", "At a charge of −1, it has 1 Ti at 1.88 Å and 4 Ru at 2.08 Å, where Sn had 8 Ru at 2.71 Å and 6 Ti at 3.13 Å (of which 4 Ru are now 3.70 to 3.74 Å away and 5 Ti are now 3.45 to 4.52 Å away), and lies 1.5 Å off the site.", "In HSE06 some of the charge is in a band at a charge of 0, so that state is left out.", "These further numbers aren't settled. A state at a charge of 0 isn't counted, since some of the charge is in a band. If it is counted, then by HSE06's own states, at 0 and −1, (0/−1) lies 0.50 eV inside the valence band. The energy of so spread a hole depends on the cell. At its one k-point, the perfect crystal's highest filled level lies 0.70 eV below the valence-band top, and the hole gains up to 0.16 eV by exchange with itself.", "The study in r²SCAN has this doubt. By a count of its electrons it could be a donor, but no run at a positive charge gave a state that is counted. r²SCAN's valence band lies above HSE06's, and may cover a donor level. So any level near that band may be wrong, and a positive charge may be stable."], "on_the_method": {"known_error": "Twenty donors' levels were 0.13 eV from measured ones on average, but the eight deeper than 0.1 eV were 0.3 off and the worst 1.2."}}, "run_times": {"this_property": ["Our DFT code, r²SCAN single point (4 atoms, 5×5×5 k-mesh): 4 s on 4 vCPUs (Intel Xeon Platinum 8259CL).", "Our DFT code, HSE06 single point (4 atoms, 6×6×6 k-mesh): 9 s on 16 vCPUs (AMD EPYC).", "Our DFT code, HSE06 single point with band energies (4 atoms, 6×6×6 k-mesh, bands at 2 k-points): 22 s on 16 vCPUs (AMD EPYC).", "Our DFT code, r²SCAN single point with band energies (4 atoms, 7×7×7 k-mesh, bands at 4 k-points): 4 s on 4 vCPUs (AMD EPYC).", "Our DFT code, r²SCAN DFPT permittivity and Born charges with their ground state (4 atoms, 5×5×5 k-mesh): 42 s on 4 vCPUs (AMD EPYC).", "Our DFT code, r²SCAN DFPT Γ-point phonons with their ground state (4 atoms, 5×5×5 k-mesh): 69 s on 4 vCPUs (AMD EPYC).", "pydefect, finite-size charge corrections, 20 runs: 2 to 3 s each on 4 vCPUs (AMD EPYC), summing to 46 s.", "Its runs, timed or not, include those on the perfect crystal, and the semilocal search for the defect's structures."]}}